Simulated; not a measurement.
{"formula": "ZrSb", "space_group": "P2_13", "property": "phonon-limited electrical resistivity", "method": {"name": "Harmonic phonons and their coupling to the electrons by linear response in PBEsol, with spin–orbit coupling, and then the Boltzmann equation, whose result our own script scales to the converged plasma energy", "program": "dft", "known_error": "In our tests on 16 heavy metals it gave 0.6 to 1.3 times the measured resistivities, and typically 0.85 times."}, "notes": ["The mesh of phonons stands for a supercell 11 Å wide. The electrons' smearing of 0.4 eV, with which the phonons were calculated, can hide a weak charge-density wave. For the sums over the Fermi surface, the phonons and their coupling were interpolated onto a much denser mesh.", "The wire is a square one along an edge of the cubic cell, whose walls scatter every electron diffusely. Wires in other directions may differ: in our two tests on cubic metals, they gave up to 7% more in NiAl, and about twice as much in ReO₃.", "In our tests on 19 superconductors, which were without spin–orbit coupling, λ in PBEsol missed the value inferred from experiment by a factor of 1.4 on average.", "It's in PBEsol since we don't run r²SCAN's linear response with spin–orbit coupling.", "The remaining notes are on the crystal's structure and ground state.", "A real form can lie above another if it is made at high pressure or temperature. DFT can also misrank two forms, as r²SCAN puts rutile above anatase, and hcp Co above bcc."], "caution": "Some of these results are doubtful; see the notes after them.", "values": {"resistivity_300K_microohm_cm": 21, "resistivity_rise_300K_percent_per_K": 0.36, "resistivity_77K_microohm_cm": 3.1, "resistivity_of_8nm_wire_along_best_of_three_axes_300K_microohm_cm": 42, "current_weighted_mean_free_path_300K_nm": 9.7, "drude_lifetime_300K_fs": 17, "electronic_thermal_conductivity_by_wiedemann_franz_300K_W_per_m_K": 36, "plasma_energy_eV": 3.7, "root_mean_square_fermi_speed_1e6_m_per_s": 0.52, "states_of_both_spins_at_fermi_level_per_eV_per_atom": 0.44, "electron_phonon_coupling_lambda": 0.24, "transport_electron_phonon_coupling": 0.25, "phonon_energy_below_which_half_of_the_transport_coupling_lies_meV": 19, "phonon_energy_below_which_half_of_the_resistivity_at_77K_lies_meV": 15}, "structure": {"cell": {"a": 5.674}, "sites": [["Zr", "4a", 0.1064, 0.1064, 0.1064], ["Sb", "4a", 0.4073, 0.4073, 0.4073]], "relaxed_in": "r²SCAN", "starting_structure": "a calculated one from the Materials Project"}, "ground_state": {"method": "r²SCAN", "program": "dft", "energy_above_hull_meV_per_atom": 9, "magnetic_order": "none"}, "notes_on_the_results": {"notes": ["The values aren't for the structure given, but for the one to which it relaxes again in PBEsol without spin–orbit coupling, where its volume is 3.3% smaller.", "In μΩ cm, the resistivity is 1207 times the transport coupling, λ_tr, over the square of the plasma energy in eV, times 0.96 for how fully 300 K excites the phonons, and times 1.00 for the rest: the current favours the states that scatter least, and the bands change within kT of the Fermi level. The rise with temperature and the value at 77 K are by Ziman's formula, which at 77 K lay 10 to 80% above the full Boltzmann equation in our tests.", "The mean free path isn't scaled to the converged plasma energy, and its convergence with the mesh for the Fermi surface wasn't checked. With an eighth of the points on the mesh for the Fermi surface, the resistivity comes out within 1%, and the wire's differs by 1%. The full mesh's density of states is within 3% of the converged one. The phonons' own mesh wasn't refined.", "The remaining notes are on the crystal's structure and ground state.", "The crystal lies 9 meV per atom above another structure of this formula, one from the Materials Project in space group Cmcm."]}, "run_times": {"this_property": ["PBEsol single point, 2 runs (8 atoms): 4 s (54 k-points) and 14 s (500 k-points) on 4 vCPUs (Intel Xeon 6975P-C).", "PBEsol relaxation (8 atoms, 250 k-points, 5 steps): 13 s on 4 vCPUs (Intel Xeon Platinum 8488C).", "PBEsol+SOC DFPT electron–phonon coupling with its ground state, Boltzmann resistivity and Eliashberg equations (8 atoms, 6×6×6 k-mesh, 2×2×2 q-mesh, 16×16×16 fine k- and q-mesh): 45 min on 60 vCPUs (Intel Xeon).", "Together these used 45 vCPU-hours."]}}